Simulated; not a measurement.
{"formula": "CeZn3", "space_group": "Pnma", "property": "dilute substitutional solute", "of": {"solute": "As"}, "method": {"name": "r²SCAN supercell, relaxed in a fixed cell and corrected for its strain", "program": "dft", "known_error": "In pure non-magnetic metals, plain r²SCAN missed 22 measured heats of solution by 0.13 eV on average and up to 0.5, 32 changes of volume by 0.6 Å³ and up to 3.8, with transition metals' the worst, and 18 bindings with a vacancy by 0.07 eV and up to 0.2, and all three heats at saturation were 0.3 to 0.7 eV too high; no compound was checked; no magnet was checked in this functional."}, "notes": ["One atom of As took the place of one of Zn or Ce in an antiferromagnetic supercell of 64 atoms that repeats every 11.2 Å, and the atoms were relaxed in the fixed cell. Each of four unlike sites was calculated.", "An element's sites are numbered in the order in which the structure lists them.", "The remaining notes are on the crystal's structure and ground state.", "r²SCAN leaves the 4f electron of trivalent Ce at the Fermi level, which can make an insulator a metal. A partly filled 4f shell has several states in r²SCAN, and a calculation can end in one that is up to 0.1 eV per atom above the lowest.", "r²SCAN can give a metal moments that are too large, or that the real one lacks, and can choose the wrong order."], "structure": {"cell": {"a": 6.559, "b": 4.57, "c": 10.289}, "sites": [["Ce", "4c", 0.2417, 0.25, 0.1516], ["Zn", "4c", 0.0704, 0.25, 0.8627], ["Zn", "4c", 0.2592, 0.25, 0.4531], ["Zn", "4c", 0.4498, 0.25, 0.8773]], "relaxed_in": "r²SCAN", "starting_structure": "a calculated one from the Materials Project"}, "values": {"replaces": "Zn", "site": ["Zn", "4c", 0.2592, 0.25, 0.4531], "heat_of_solution_from_its_element_eV": -1.89, "chemical_potential_of_the_replaced_atom_for_that_heat_from_its_element_eV": -0.3, "heat_of_solution_at_saturation_eV": 1.16, "change_of_volume_Å3_per_solute_atom": 6.2}, "ground_state": {"method": "r²SCAN", "program": "dft", "energy_above_hull_meV_per_atom": 6, "magnetic_order": "antiferromagnetic"}, "notes_on_the_results": {"notes": ["Its heat of solution on Zn2 is −1.89 eV, counted from black As (space group Cmce, not its usual form), so dissolving it gives off heat. That is for the growth of the host that favours the solute most, with a chemical potential, counted from the element at 0 K, of −0.30 eV for Zn, in equilibrium with solid CeZn₂ from the Materials Project and solid CeZn₄ (structure by analogy). The heat would be −1.66 eV on Zn1, −1.63 eV on Zn3 and 0.87 eV on Ce, in the growth that favours each. At saturation the heat on Zn2 is 1.16 eV, with chemical potentials, counted from the elements at 0 K, of −3.05 eV for As and −0.30 eV for Zn, in equilibrium with solid CeZn₂ from the Materials Project, solid CeZn₄ (structure by analogy) and solid CeAs from the Materials Project. That heat depends on how stable solid CeZn₄ really is, for which only a predicted structure was used. The higher the heat at saturation, the less dissolves.", "With the As on Zn2, relaxing moves the nearest atoms: 6 Zn by 0.08 to 0.38 Å outwards; 3 Ce by between 0.12 Å inwards and 0.12 Å outwards. The As ends 0.25 Å off the site, and as nearest neighbours has 6 Zn at 2.76 to 3.31 Å and 3 Ce at 2.98 to 3.11 Å. By the cell's stress and the host's bulk modulus, each atom of As would swell the crystal by 6.2 Å³, or 32% of a mean atom's volume. The As has next to no moment.", "On Zn1 the As would change the volume by +3.1 Å³, and has 5 Zn at 2.55 to 3.04 Å and 2 Ce at 3.03 Å. On Zn3 it would change the volume by +2.9 Å³, and has 5 Zn at 2.54 to 2.95 Å and 2 Ce at 3.02 Å. On Ce it would change the volume by −6.9 Å³, ends 0.72 Å off the site, and has 5 Zn at 2.48 to 2.86 Å.", "No site between the atoms was calculated. Each cell was relaxed again after the As had been pushed 0.3 Å off its place, so that no symmetry could hold it. That lowered the cell's energy by 0.04 eV for the lone As on Zn2, and the results above are for that form. A lower form may still have been missed. Zero-point motion and the entropy of vibrations are left out."]}, "run_times": {"this_property": ["Choice of a supercell: 3 s on 16 vCPUs (AMD EPYC).", "r²SCAN single point, 3 runs (32 atoms, 250 k-points, spin-polarised): 88 s to 2.4 min each on 16 vCPUs, summing to 5.4 min.", "r²SCAN single point, 7 runs (64 atoms, 5×5×5 k-mesh, spin-polarised): 23 to 47 min each on 32 vCPUs (Intel Xeon), summing to 4.0 h.", "r²SCAN relaxation in a fixed cell, 13 runs (64 atoms, 16 k-points, spin-polarised): from 4.2 min (4 steps) to 27 min (6 steps) on 16 vCPUs, summing to 2.3 h.", "Together these used 167 vCPU-hours.", "Its runs, timed or not, include those on the perfect crystal, but not any shared ones behind its elements' energies and its competing phases."]}}